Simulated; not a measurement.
{"formula": "Gd2PuO6", "space_group": "Immm", "property": "orbital make-up of the electronic states", "method": {"name": "r²SCAN+U (U = 1 eV on Pu), with Löwdin's projections of the states", "program": "dft", "known_error": "We haven't tested it with a U on an f shell, and without a U another choice of orbitals often changes a share by 10 to 60% of itself, and typically moves a centre by 0.1 eV, or by 0.3 for an early metal's d and 0.7 for a metal's p."}, "notes": ["The DFT code projects the states on free atoms' orbitals, made orthogonal by Löwdin's method, and our own script averages over energy, so counts and shares are approximate.", "A shell's centre is the mean energy of the middle 80% of its filled states, over all its element's atoms, and its marks are the means around their 10% and 90% points. Its count includes its share of the bonds, so a formally empty shell has one too.", "What a shell has below the lowest energy that is counted, as in the 2s bands of N, O and F, is left out, so its count can be short.", "r²SCAN puts Gd's filled 4f states about 3 eV too high, and its empty ones too low.", "Energies are from the valence-band top, and states are counted down to −12 eV. A shell may have gaps between its marks, so its centre is a mean and needn't be a level. Weight in a distant band can pull a mark far out, and the centre too.", "The U lowers the filled states of the shell that it acts on and raises the empty ones, so these figures depend on its size.", "In reality the 5f states of Pu are much changed by spin–orbit coupling and by correlation, which are left out, so their figures are only a rough guide.", "The shares of the highest filled and the lowest empty state are means over any states that are degenerate with them. Those within 0.3 eV can differ, since a flatter band nearby can outweigh that state.", "The rest of the states lies in shells that aren't named, such as most elements' outer s, or in no orbital, as between the atoms. Most metals' empty p shells aren't projected on, so their neighbours' counts and shares take in part of that weight.", "The d shells of Gd and Pu are wide enough to take in part of the neighbours' states, so their weight in the filled states can be too high.", "These states are calculated without spin–orbit coupling, which would split Gd 4f, and could mix or swap the make-up of the band edges.", "The remaining notes are on the crystal's structure and ground state.", "The ground state's two gaps alone don't show whether spin–orbit coupling has inverted the bands.", "With spin–orbit coupling a gap in r²SCAN+U is usually too narrow, unless the bands are inverted, so it needn't be nearer the real one than the gap without.", "r²SCAN+U can choose the wrong magnetic order, or give one to a crystal that really has none."], "caution": "The crystal's structure or ground state is in some doubt; see the notes after the results.", "values": {"filled_shells": {"Gd 5d": {"electrons_per_atom": 1.1, "centre_eV": -3.21, "lower_mark_eV": -4.5, "upper_mark_eV": -1.4}, "Gd 4f": {"electrons_per_atom": 7.1, "centre_eV": -2.59, "lower_mark_eV": -3.0, "upper_mark_eV": -1.9}, "Pu 6d": {"electrons_per_atom": 1.4, "centre_eV": -3.93, "lower_mark_eV": -4.7, "upper_mark_eV": -2.2}, "Pu 5f": {"electrons_per_atom": 4.6, "centre_eV": -2.16, "lower_mark_eV": -3.7, "upper_mark_eV": -0.9}, "O 2p": {"electrons_per_atom": 4.7, "centre_eV": -2.55, "lower_mark_eV": -4.3, "upper_mark_eV": -0.9}}, "shares_within_0.3_eV_of_the_valence_band_top_percent": {"O 2p": 81, "Gd 4f": 13, "Pu 5f": 2, "Gd 5d": 2, "the rest": 2}, "shares_within_0.3_eV_of_the_conduction_band_bottom_percent": {"Pu 5f": 69, "O 2p": 24, "Gd 5d": 3, "Gd 4f": 1, "the rest": 4}, "shares_of_the_highest_filled_state_percent": {"O 2p": 84, "Gd 4f": 11, "Pu 5f": 3, "Gd 5d": 1, "the rest": 1}, "shares_of_the_lowest_empty_state_percent": {"Pu 5f": 90, "O 2p": 5, "Gd 5d": 3, "the rest": 1}, "other_spins_edge_below_the_valence_band_top_eV": 0.74, "other_spins_edge_above_the_conduction_band_bottom_eV": 1.4, "top_and_bottom_have_opposite_spins": false}, "structure": {"cell": {"a": 3.896, "b": 5.386, "c": 11.05}, "sites": [["Gd", "4i", 0, 0, 0.3366], ["Pu", "2a", 0, 0, 0], ["O", "4h", 0, 0.271, 0.5], ["O", "8l", 0, 0.2402, 0.154]], "relaxed_in": "r²SCAN+U (U = 1 eV on Pu)", "starting_structure": "a calculated one, made by putting other elements into a structure from the Materials Project or the Crystallography Open Database and relaxing it with the learned potential PET-OMat"}, "ground_state": {"method": "r²SCAN+U", "program": "dft", "energy_above_hull_meV_per_atom": 52, "magnetic_order": "ferromagnetic"}, "notes_on_the_results": {"notes": ["The remaining notes are on the crystal's structure and ground state.", "Another structure of this formula, one built by analogy with a form of Ce₂ThO₆, in space group P-3m1, lies 21 meV per atom below the crystal.", "The ground state's moments on plutonium are the spins alone, without the orbital moments that spin–orbit coupling brings. The real moments on plutonium, and their order, may be quite different, or they may vanish.", "The gap depends on the magnetic order: on the k-points of the final runs in r²SCAN+U, an order with opposed spins at +2.8 meV per Gd or Pu atom has a gap about 0.5 eV wider than the given order's.", "The electrons with a U may settle in several states, and this is the lowest that a search found in this cell."]}, "run_times": {"this_property": ["r²SCAN+U single point with density of states (9 atoms, 8×8×8 k-mesh, 15×15×15 k-mesh for the density of states, spin-polarised): 52 s on 16 vCPUs (Intel Xeon)."]}}